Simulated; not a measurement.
{"formula": "FeRu2Ir3", "space_group": "P2_1/m", "property": "plasma frequency and Fermi velocity", "method": {"name": "r²SCAN", "program": "The DFT code and BoltzTraP2 26.3.1", "known_error": "In our tests on 28 metals, its plasma frequencies missed the measured ones by 13% in the median and were mostly too high, most of all in the magnets Fe and FeSn, at 1.7 and 2.6 times the measured."}, "notes": ["BoltzTraP2 interpolated the bands from 9800 irreducible k-points. The sums over the Fermi surface are at 300 K, without spin–orbit coupling. The plasma frequency is Drude's, unscreened. All electrons are taken to have one mean free path λ, which isn't calculated. Correlations that make electrons heavier are left out.", "These are the figures of the magnetic order that is given, and can change much with that order.", "The remaining notes are on the crystal's structure and ground state.", "r²SCAN puts the magnetic metals Cr, Fe and Co too low in energy beside many of their compounds, so one that has been made can seem unstable, most of all where that element is among its competing phases.", "r²SCAN can give a metal moments that are too large, or that the real one lacks, and can choose the wrong order."], "values": {"plasma_frequency_eV": 3.48, "rms_fermi_velocity_1e5_m_per_s": 2.57, "resistivity_times_mean_free_path_1e-16_ohm_m2": 11.7, "lowest_plasma_frequency_eV": 3.07, "highest_plasma_frequency_eV": 3.9, "resistivity_times_mean_free_path_along_best_axis_1e-16_ohm_m2": 9.39, "resistivity_times_mean_free_path_along_worst_axis_1e-16_ohm_m2": 14.2}, "structure": {"cell": {"a": 5.372, "b": 3.787, "c": 8.059, "beta": 90.38}, "sites": [["Fe", "2e", 0.1287, 0.25, 0.2506], ["Ru", "2e", 0.1222, 0.25, 0.5813], ["Ru", "2e", 0.6237, 0.25, 0.92], ["Ir", "2e", 0.1233, 0.25, 0.9152], ["Ir", "2e", 0.6255, 0.25, 0.2481], ["Ir", "2e", 0.6308, 0.25, 0.5838]], "relaxed_in": "r²SCAN", "starting_structure": "a calculated one from the Alexandria database"}, "ground_state": {"method": "r²SCAN", "program": "dft", "energy_above_hull_meV_per_atom": 77, "magnetic_order": "antiferromagnetic"}, "notes_on_the_results": {"notes": ["The plasma frequency is 3.90 eV along b, 3.42 at 7° from a and 3.07 at 7° from the normal to the ab plane, with a root mean square of 3.48. On their own k-mesh, these sums have 0.96 states per eV and atom at the Fermi level.", "The resistivity times λ is 9.39 × 10⁻¹⁶ Ω m² along b, 12.4 at 6° from a and 14.2 at 6° from the normal to the ab plane, with a harmonic mean of 11.7."]}, "run_times": {"this_property": ["r²SCAN single point with band energies, 71 runs (24 atoms, 264 k-points, spin-polarised): from 1.9 min (bands at 245 k-points) to 6.2 min (bands at 258 k-points) on 16 vCPUs (Intel Xeon), summing to 4.4 h.", "BoltzTraP2, band interpolation and Boltzmann transport, 4 runs (24 atoms, 36 bands): from 6 s (65 irreducible k-points) to 22 s (1,226 irreducible k-points) on 4 vCPUs (Intel Xeon), summing to 44 s.", "BoltzTraP2, band interpolation and Boltzmann transport, 2 runs (24 atoms, 36 bands): 40 s (3,588 irreducible k-points) and 4.4 min (9,800 irreducible k-points) on 32 vCPUs.", "Together these used 73 vCPU-hours."]}}